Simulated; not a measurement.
{"material": "La₂Ni₃ on β-Ga₂O₃(001)", "family": "contacts to zinc oxide and gallium oxide", "design": {"semiconductor": "beta-Ga2O3", "face": "(001)", "contact": "La2Ni3"}, "name": "La₂Ni₃ on β-Ga₂O₃(001)", "semiconductor": "beta-Ga2O3", "semiconductor_face": "(001)", "contact": "La2Ni3", "contact_structure": "relaxed from COD 1540869", "contact_space_group": "Cmce", "spin": "none, so any magnetic order is left out", "terminating_element": null, "segregated_element": null, "method": "Periodic cells of alternating semiconductor and contact, each with two interfaces and its own orientation of the contact, which takes the strain. The learned potential PET-MAD chose each cell's endings and arrangement. The DFT code then relaxed all but the semiconductor's middle in r²SCAN (PAW, 480 eV). A barrier joins r²SCAN's Fermi level to the bulk's HSE06 band edges through the electrostatic potential in that middle. It and the interface energy are means of the cell's two interfaces. The interface energy is against the bulk semiconductor and the strained contact, whose strain energy is the learned potential's, at the chemical potentials given, which are in the middle of any range that is left free, and against the pure element for any added atoms. That with no reservoir has each cell at the potentials that favour it least, of those that the two crystals allow. A relaxation has settled once its forces are under 0.12 eV/Å and the next step promises under 0.03 eV, or once they are under 0.35 eV/Å and two steps have gained under 0.03 eV.", "check_against_measurements": {"summary": "This method failed its comparison with measurements on such contacts. Against published electron barriers of 28 contacts on ZnO and β-Ga₂O₃, it was 0.57 eV off (root mean square), and 0.28 eV too low on average. The difference between two contacts was 0.75 eV off, which is worse than the 0.25 eV of predicting none, as it makes barriers vary with the metal far more than measured ones do. Compounds and interface energies are unchecked. That comparison came before the search was made to favour stoichiometric faces, and a rerun of most of its cases was still worse than predicting none. The calculated gaps of ZnO and β-Ga₂O₃ are only 2.50 and 4.19 eV, against a measured 3.35 (as quoted in Allen's thesis, University of Canterbury, 2008) and 4.88 (as quoted by Mock et al., Physical Review B 96, 245205, 2017), so hole barriers are probably too low. So these values are this method's, and aren't known to be a real contact's.", "properties": {}}, "notes": ["every interface is clean and at 0 K; the search lets the outer 3 to 4 Å of each crystal mix, which for a reactive metal can take up most or all of the contact, as that may be only 11 Å thick", "the search is short and can miss the lowest arrangement, and the barriers have no image lowering or band bending", "the k-mesh is shifted to leave out the zone's centre, so states at a band's very edge aren't sampled; a negative barrier means that the Fermi level lies in the band, and its size is rough", "in choosing the cells, any more or less O than a stoichiometric face has was priced at whichever end of the semiconductor's range of chemical potentials favours it least"], "caution": "Some of these results are doubtful; see the notes after them.", "electron_barrier_eV": -0.02, "hole_barrier_eV": 4.21, "hse06_band_gap_eV": 4.19, "interface_energy_J_per_m2": -4.46, "interface_energy_with_no_reservoir_J_per_m2": -2.2, "values_are": "means over the cells", "cells_without_a_result": 0, "barrier_standard_error_eV": 0.32, "barrier_standard_error_is": "from the difference between a cell's two interfaces", "chemical_potentials_against_the_elements_eV": {"Ga": -2.61, "O": -1.74, "La": -0.34, "Ni": -0.23}, "cells": [{"contact_face": "(010)", "contact_strains_percent": [-0.5, -4.8], "area_angstrom2": 74.5, "formula": "Ga63La24Ni24O105", "electron_barrier_eV": -0.02, "hole_barrier_eV": 4.21, "interface_energy_J_per_m2": -4.46, "rough_electron_barriers_at_the_semiconductors_upper_and_lower_faces_from_the_field_in_its_middle_eV": [-0.34, 0.3], "k_mesh": [4, 4, 1], "largest_force_eV_per_angstrom": 0.087, "relaxation_settled": true, "thickest_mixed_layer_angstrom": 2.2, "contact_atoms": 48, "contact_atoms_over_3.6_angstrom_from_the_semiconductors": 27, "structure_from_the_learned_potential": {"lattice_angstrom": [[4.557, 6.128, 0.0], [-7.596, 6.128, 0.0], [-0.71, -1.276, 38.222]], "species": ["Ni", "Ni", "Ni", "Ni", "La", "La", "La", "O", "O", "O", "O", "La", "La", "La", "O", "O", "La", "O", "O", "O", "O", "Ga", "Ga", "O", "O", "O", "Ga", "Ga", "Ga", "Ga", "Ga", "O", "O", "O", "O", "O", "O", "O", "O", "Ga", "Ga", "Ga", "Ga", "O", "O", "O", "O", "Ga", "Ga", "Ga", "Ga", "O", "O", "O", "O", "O", "O", "O", "O", "Ga", "Ga", "Ga", "Ga", "O", "O", "O", "O", "Ga", "Ga", "Ga", "Ga", "O", "O", "O", "O", "O", "O", "O", "O", "Ga", "Ga", "Ga", "Ga", "O", "O", "O", "O", "Ga", "Ga", "Ga", "Ga", "O", "O", "O", "O", "O", "O", "O", "O", "Ga", "Ga", "Ga", "Ga", "O", "O", "O", "O", "Ga", "Ga", "Ga", "Ga", "O", "O", "O", "O", "O", "O", "O", "O", "Ga", "Ga", "Ga", "Ga", "O", "O", "O", "O", "Ga", "Ga", "Ga", "Ga", "O", "O", "O", "O", "O", "O", "O", "O", "Ga", "Ga", "Ga", "Ga", "O", "O", "O", "O", "Ga", "Ga", "Ga", "Ga", "O", "O", "O", "O", "O", "O", "O", "O", "Ga", "Ga", "Ga", "Ga", "Ga", "O", "Ga", "Ga", "Ga", "O", "O", "O", "O", "O", "O", "La", "La", "La", "La", "O", "O", "O", "O", "La", "O", "La", "La", "La", "La", "Ni", "Ni", "Ni", "Ni", "Ni", "Ni", "Ni", "Ni", "Ni", "Ni", "Ni", "Ni", "La", "La", "La", "La", "La", "La", "La", "La", "Ni", "Ni", "Ni", "Ni", "Ni", "Ni", "Ni", "Ni"], "cartesian_positions_angstrom": [[-1.992, 4.609, -15.231], [-5.831, 7.639, -15.243], [-0.148, 3.003, -15.242], [-4.033, 6.042, -14.819], [-1.483, 9.953, -14.428], [2.254, 4.386, -14.132], [-2.74, 2.275, -13.77], [1.37, 6.25, -13.298], [-5.001, 5.673, -13.114], [-3.26, 10.406, -13.036], [-0.422, 8.515, -12.961], [-0.876, 5.932, -12.787], [0.271, 0.426, -12.424], [-4.01, 7.798, -12.325], [1.723, 3.077, -12.126], [-1.914, 3.788, -11.989], [-4.35, 4.134, -11.106], [-2.9, 6.302, -10.855], [3.244, 6.251, -10.761], [-0.049, 6.119, -10.704], [-5.89, 6.292, -10.649], [1.622, 3.35, -10.27], [-1.538, 3.184, -10.231], [1.443, 8.394, -10.091], [0.073, 2.32, -10.065], [-4.379, 8.521, -9.934], [-2.55, 9.32, -9.806], [1.579, 6.546, -9.745], [-1.493, 6.337, -9.501], [0.011, 0.459, -9.378], [-4.56, 6.701, -9.267], [1.576, 4.684, -8.976], [-1.573, 4.529, -8.886], [-4.517, 4.802, -8.797], [-2.98, 10.84, -8.755], [-0.059, 6.673, -8.156], [-2.949, 6.808, -8.167], [3.044, 6.75, -8.13], [-6.089, 6.832, -8.06], [3.058, 4.855, -7.446], [-3.065, 4.755, -7.435], [-0.004, 4.832, -7.436], [-6.046, 4.874, -7.38], [-1.507, 9.044, -7.276], [-0.016, 2.934, -7.188], [-4.532, 9.058, -7.169], [-3.063, 2.87, -7.164], [-0.015, 8.011, -6.852], [-1.527, 1.937, -6.8], [-3.012, 8.091, -6.778], [1.515, 2.037, -6.745], [-3.026, 11.33, -6.259], [-4.539, 5.224, -6.259], [1.523, 5.157, -6.306], [-1.545, 5.157, -6.3], [-0.014, 7.607, -5.066], [-1.517, 1.479, -5.041], [-3.032, 7.611, -5.041], [-6.075, 7.62, -5.027], [-3.038, 10.878, -4.484], [-4.557, 4.751, -4.484], [1.519, 4.751, -4.484], [-1.519, 4.751, -4.484], [0.0, 3.757, -4.196], [-4.557, 9.885, -4.196], [-3.038, 3.757, -4.196], [-1.519, 9.885, -4.196], [0.0, 1.848, -3.866], [-4.557, 7.976, -3.866], [1.519, 7.976, -3.866], [-1.519, 7.976, -3.866], [-3.038, 12.213, -3.178], [-4.557, 6.085, -3.178], [1.519, 6.085, -3.178], [-1.519, 6.085, -3.178], [0.0, 8.141, -2.462], [-1.519, 2.013, -2.462], [-3.038, 8.141, -2.462], [-6.076, 8.141, -2.462], [0.0, 6.251, -1.775], [3.038, 6.251, -1.775], [-3.038, 6.251, -1.775], [-6.076, 6.251, -1.775], [0.0, 4.341, -1.445], [3.038, 4.341, -1.445], [-3.038, 4.341, -1.445], [-1.519, 10.469, -1.445], [0.0, 9.476, -1.156], [-1.519, 3.348, -1.156], [-3.038, 9.476, -1.156], [1.519, 3.348, -1.156], [0.0, 0.476, -0.616], [-4.557, 6.604, -0.616], [1.519, 6.604, -0.616], [-1.519, 6.604, -0.616], [0.0, 9.008, 0.616], [-1.519, 2.88, 0.616], [-3.038, 9.008, 0.616], [1.519, 2.88, 0.616], [0.0, 0.008, 1.156], [-4.557, 6.136, 1.156], [1.519, 6.136, 1.156], [-1.519, 6.136, 1.156], [0.0, 5.143, 1.445], [3.038, 5.143, 1.445], [-3.038, 5.143, 1.445], [-6.076, 5.143, 1.445], [0.0, 3.233, 1.775], [-4.557, 9.361, 1.775], [-3.038, 3.233, 1.775], [-1.519, 9.361, 1.775], [0.0, 1.343, 2.462], [-4.557, 7.471, 2.462], [1.519, 7.471, 2.462], [-1.519, 7.471, 2.462], [0.0, 9.527, 3.178], [-1.519, 3.399, 3.178], [-3.038, 9.527, 3.178], [1.519, 3.399, 3.178], [0.0, 7.636, 3.866], [-1.519, 1.509, 3.866], [-3.038, 7.636, 3.866], [-6.076, 7.636, 3.866], [0.0, 5.727, 4.196], [3.038, 5.727, 4.196], [-3.038, 5.727, 4.196], [-6.076, 5.727, 4.196], [-4.557, 4.734, 4.484], [-1.519, 4.734, 4.484], [-3.038, 10.861, 4.484], [1.519, 4.734, 4.484], [-0.004, 1.868, 5.074], [-4.554, 8.012, 5.041], [1.53, 7.987, 5.076], [-1.523, 7.965, 5.026], [-4.519, 4.304, 6.264], [-1.515, 4.382, 6.32], [-3.064, 10.469, 6.289], [1.502, 4.346, 6.311], [-1.511, 7.435, 6.742], [-4.583, 7.519, 6.768], [1.568, 7.521, 6.828], [-0.005, 1.384, 6.827], [-6.077, 6.547, 7.19], [0.037, 6.604, 7.269], [3.057, 6.553, 7.311], [-3.07, 6.583, 7.307], [-1.487, 10.751, 7.397], [-3.054, 4.622, 7.449], [3.029, 4.643, 7.448], [0.016, 4.694, 7.486], [-1.511, 8.871, 7.889], [-4.626, 8.861, 8.099], [-2.912, 2.716, 8.185], [-0.017, 2.728, 8.166], [-1.44, 4.937, 8.906], [-2.941, 10.806, 8.89], [-4.522, 4.722, 8.841], [1.52, 4.758, 8.942], [-2.946, 8.838, 9.177], [0.077, 8.695, 9.487], [-1.466, 3.143, 9.545], [1.453, 2.739, 9.505], [-4.095, 6.285, 9.899], [-5.853, 7.05, 9.989], [-7.057, 5.709, 10.388], [-1.378, 6.245, 10.45], [2.089, 5.207, 10.645], [3.443, 6.428, 10.802], [-2.871, 3.053, 10.832], [-0.074, 2.944, 10.808], [-4.956, 9.55, 10.988], [-1.736, 10.813, 11.732], [1.218, 5.618, 12.299], [-3.919, 4.585, 12.387], [-2.713, 8.695, 12.208], [-2.039, 1.627, 12.537], [1.117, 3.23, 12.842], [-0.278, 8.593, 13.352], [-3.24, 6.561, 13.463], [-1.66, 3.847, 13.568], [-4.309, 9.334, 13.792], [-0.858, 6.158, 13.857], [-0.08, 1.332, 14.007], [3.901, 5.208, 15.106], [-4.556, 7.262, 15.316], [-0.011, 9.255, 15.68], [-0.866, 2.93, 15.778], [-0.436, 6.267, 16.385], [1.386, 4.692, 16.394], [-4.241, 9.349, 16.907], [-2.249, 7.873, 16.656], [-2.094, 10.212, 17.338], [1.733, 7.085, 16.886], [-2.543, 5.508, 17.177], [1.237, 2.563, 17.658], [-2.751, 3.234, 18.067], [-6.539, 6.344, 18.01], [-4.589, 4.867, 18.145], [-0.912, 1.632, 18.234], [-3.955, 7.473, 18.908], [-0.402, 4.608, 18.836], [-0.43, 8.115, 18.833], [3.08, 5.094, 18.811], [-2.909, 5.085, 21.048], [0.946, 2.016, 20.742], [-1.769, 10.79, 20.808], [2.181, 7.614, 20.826], [-2.294, 7.893, 21.129], [1.5, 4.814, 21.328], [-4.23, 9.369, 21.412], [-0.347, 6.381, 21.349], [3.519, 5.509, 22.294], [-0.124, 8.742, 21.891], [-4.404, 7.001, 22.155], [-0.605, 4.006, 22.015]]}, "structure_relaxed_in_r2scan": {"lattice_angstrom": [[4.557, 6.128, 0.0], [-7.596, 6.128, 0.0], [-0.766, -1.25, 38.479]], "species": ["Ni", "Ni", "Ni", "Ni", "La", "La", "La", "O", "O", "O", "O", "La", "La", "La", "O", "O", "La", "O", "O", "O", "O", "Ga", "Ga", "O", "O", "O", "Ga", "Ga", "Ga", "Ga", "Ga", "O", "O", "O", "O", "O", "O", "O", "O", "Ga", "Ga", "Ga", "Ga", "O", "O", "O", "O", "Ga", "Ga", "Ga", "Ga", "O", "O", "O", "O", "O", "O", "O", "O", "Ga", "Ga", "Ga", "Ga", "O", "O", "O", "O", "Ga", "Ga", "Ga", "Ga", "O", "O", "O", "O", "O", "O", "O", "O", "Ga", "Ga", "Ga", "Ga", "O", "O", "O", "O", "Ga", "Ga", "Ga", "Ga", "O", "O", "O", "O", "O", "O", "O", "O", "Ga", "Ga", "Ga", "Ga", "O", "O", "O", "O", "Ga", "Ga", "Ga", "Ga", "O", "O", "O", "O", "O", "O", "O", "O", "Ga", "Ga", "Ga", "Ga", "O", "O", "O", "O", "Ga", "Ga", "Ga", "Ga", "O", "O", "O", "O", "O", "O", "O", "O", "Ga", "Ga", "Ga", "Ga", "O", "O", "O", "O", "Ga", "Ga", "Ga", "Ga", "O", "O", "O", "O", "O", "O", "O", "O", "Ga", "Ga", "Ga", "Ga", "Ga", "O", "Ga", "Ga", "Ga", "O", "O", "O", "O", "O", "O", "La", "La", "La", "La", "O", "O", "O", "O", "La", "O", "La", "La", "La", "La", "Ni", "Ni", "Ni", "Ni", "Ni", "Ni", "Ni", "Ni", "Ni", "Ni", "Ni", "Ni", "La", "La", "La", "La", "La", "La", "La", "La", "Ni", "Ni", "Ni", "Ni", "Ni", "Ni", "Ni", "Ni"], "cartesian_positions_angstrom": [[-1.842, 4.606, -15.307], [-5.704, 7.636, -15.304], [-0.02, 2.997, -15.306], [-3.76, 6.147, -15.207], [-1.369, 9.971, -14.518], [2.274, 4.326, -14.282], [-2.545, 2.37, -13.843], [1.616, 6.28, -13.317], [-5.207, 5.558, -12.956], [-3.261, 10.214, -13.119], [-0.247, 8.551, -13.01], [-0.651, 6.034, -12.88], [0.132, 0.18, -12.461], [-4.178, 7.691, -12.428], [1.708, 3.136, -12.119], [-1.906, 3.848, -11.958], [-4.38, 4.074, -11.15], [-3.067, 6.297, -10.744], [3.196, 6.227, -10.687], [-0.094, 6.188, -10.69], [-6.019, 6.297, -10.578], [1.592, 3.358, -10.281], [-1.544, 3.224, -10.233], [1.457, 8.415, -10.026], [0.044, 2.367, -9.963], [-4.428, 8.529, -9.909], [-2.655, 9.323, -9.829], [1.546, 6.568, -9.726], [-1.548, 6.37, -9.516], [0.014, 0.48, -9.383], [-4.566, 6.668, -9.328], [1.536, 4.693, -8.941], [-1.579, 4.569, -8.859], [-4.549, 4.784, -8.761], [-3.009, 10.825, -8.721], [-0.077, 6.694, -8.14], [-2.976, 6.806, -8.128], [3.052, 6.756, -8.087], [-6.082, 6.827, -8.026], [3.051, 4.876, -7.443], [-3.075, 4.78, -7.443], [-0.01, 4.848, -7.462], [-6.045, 4.885, -7.396], [-1.515, 9.058, -7.197], [-0.019, 2.96, -7.113], [-4.541, 9.085, -7.102], [-3.064, 2.896, -7.1], [-0.018, 8.027, -6.852], [-1.529, 1.953, -6.796], [-3.025, 8.098, -6.775], [1.513, 2.035, -6.752], [-3.025, 11.346, -6.236], [-4.542, 5.235, -6.233], [1.514, 5.178, -6.287], [-1.547, 5.17, -6.281], [-0.011, 7.623, -5.042], [-1.517, 1.495, -5.018], [-3.035, 7.626, -5.018], [-6.076, 7.639, -5.007], [-3.038, 10.878, -4.484], [-4.557, 4.751, -4.484], [1.519, 4.751, -4.484], [-1.519, 4.751, -4.484], [0.0, 3.757, -4.196], [-4.557, 9.885, -4.196], [-3.038, 3.757, -4.196], [-1.519, 9.885, -4.196], [0.0, 1.848, -3.866], [-4.557, 7.976, -3.866], [1.519, 7.976, -3.866], [-1.519, 7.976, -3.866], [-3.038, 12.213, -3.178], [-4.557, 6.085, -3.178], [1.519, 6.085, -3.178], [-1.519, 6.085, -3.178], [0.0, 8.141, -2.462], [-1.519, 2.013, -2.462], [-3.038, 8.141, -2.462], [-6.076, 8.141, -2.462], [0.0, 6.251, -1.775], [3.038, 6.251, -1.775], [-3.038, 6.251, -1.775], [-6.076, 6.251, -1.775], [0.0, 4.341, -1.445], [3.038, 4.341, -1.445], [-3.038, 4.341, -1.445], [-1.519, 10.469, -1.445], [0.0, 9.476, -1.156], [-1.519, 3.348, -1.156], [-3.038, 9.476, -1.156], [1.519, 3.348, -1.156], [0.0, 0.476, -0.616], [-4.557, 6.604, -0.616], [1.519, 6.604, -0.616], [-1.519, 6.604, -0.616], [0.0, 9.008, 0.616], [-1.519, 2.88, 0.616], [-3.038, 9.008, 0.616], [1.519, 2.88, 0.616], [0.0, 0.008, 1.156], [-4.557, 6.136, 1.156], [1.519, 6.136, 1.156], [-1.519, 6.136, 1.156], [0.0, 5.143, 1.445], [3.038, 5.143, 1.445], [-3.038, 5.143, 1.445], [-6.076, 5.143, 1.445], [0.0, 3.233, 1.775], [-4.557, 9.361, 1.775], [-3.038, 3.233, 1.775], [-1.519, 9.361, 1.775], [0.0, 1.343, 2.462], [-4.557, 7.471, 2.462], [1.519, 7.471, 2.462], [-1.519, 7.471, 2.462], [0.0, 9.527, 3.178], [-1.519, 3.399, 3.178], [-3.038, 9.527, 3.178], [1.519, 3.399, 3.178], [0.0, 7.636, 3.866], [-1.519, 1.509, 3.866], [-3.038, 7.636, 3.866], [-6.076, 7.636, 3.866], [0.0, 5.727, 4.196], [3.038, 5.727, 4.196], [-3.038, 5.727, 4.196], [-6.076, 5.727, 4.196], [-4.557, 4.734, 4.484], [-1.519, 4.734, 4.484], [-3.038, 10.861, 4.484], [1.519, 4.734, 4.484], [-0.004, 1.854, 5.046], [-4.554, 7.995, 5.016], [1.529, 7.971, 5.059], [-1.518, 7.964, 4.99], [-4.516, 4.282, 6.241], [-1.504, 4.354, 6.29], [-3.071, 10.468, 6.266], [1.52, 4.33, 6.29], [-1.495, 7.44, 6.721], [-4.577, 7.499, 6.76], [1.565, 7.538, 6.847], [-0.006, 1.379, 6.82], [-6.08, 6.525, 7.11], [0.044, 6.579, 7.204], [3.054, 6.549, 7.266], [-3.05, 6.562, 7.199], [-1.489, 10.739, 7.403], [-3.044, 4.625, 7.441], [3.037, 4.634, 7.475], [0.031, 4.67, 7.472], [-1.545, 8.867, 7.839], [-4.622, 8.828, 8.071], [-2.904, 2.732, 8.178], [-0.013, 2.732, 8.119], [-1.443, 4.939, 8.858], [-2.965, 10.781, 8.859], [-4.515, 4.752, 8.792], [1.528, 4.744, 8.915], [-2.94, 8.776, 9.151], [0.12, 8.838, 9.565], [-1.461, 3.164, 9.557], [1.445, 2.7, 9.482], [-4.201, 6.234, 10.032], [-5.945, 7.003, 9.916], [-7.138, 5.676, 10.399], [-1.377, 6.316, 10.316], [2.051, 5.124, 10.674], [3.369, 6.382, 10.824], [-2.864, 3.128, 10.816], [-0.048, 2.951, 10.742], [-4.954, 9.475, 10.927], [-1.793, 10.78, 11.719], [1.157, 5.474, 12.291], [-4.002, 4.572, 12.511], [-2.758, 8.6, 12.141], [-2.212, 1.598, 12.58], [1.077, 3.05, 12.849], [-0.06, 8.428, 13.33], [-3.126, 6.55, 13.43], [-1.615, 3.754, 13.567], [-4.323, 9.239, 13.706], [-0.822, 6.021, 13.839], [-0.264, 1.242, 13.979], [3.883, 5.093, 14.933], [-4.396, 7.095, 15.386], [-0.055, 9.181, 15.666], [-0.874, 2.8, 15.835], [-0.459, 6.302, 16.377], [1.356, 4.705, 16.349], [-4.276, 9.35, 16.856], [-2.251, 7.94, 16.707], [-2.117, 10.292, 17.345], [1.681, 7.075, 17.048], [-2.574, 5.544, 17.156], [1.22, 2.62, 17.706], [-2.793, 3.32, 18.089], [-6.571, 6.413, 18.201], [-4.625, 4.919, 18.212], [-0.947, 1.757, 18.417], [-3.994, 7.474, 18.923], [-0.432, 4.69, 18.781], [-0.444, 8.252, 18.883], [3.152, 5.124, 18.704], [-2.837, 5.164, 21.226], [0.972, 2.132, 20.873], [-1.834, 10.847, 20.945], [2.156, 7.577, 20.991], [-2.24, 7.972, 21.203], [1.55, 4.865, 21.366], [-4.175, 9.453, 21.491], [-0.323, 6.421, 21.415], [3.552, 5.555, 22.484], [-0.091, 8.778, 22.079], [-4.401, 7.128, 22.217], [-0.55, 4.043, 22.142]]}}], "notes_on_the_results": {"notes": ["in cell 1 one or more of the contact's atoms have at least four O neighbours, as in their oxide, which the mixed layer's thickness can miss; the barrier is that of this reacted interface", "in cell 1 the two interfaces together hold much more O than the semiconductor's formula gives, as the search could add and remove atoms; a real contact with less O to draw on could have another barrier", "at electron barriers under 0.31 eV the Fermi level is inside r²SCAN's own conduction band, whose electrons may hold the barrier up", "in its cell the two crystals have mixed, so the interface isn't abrupt: the barrier there is that of the mixed layer found, and not of the contact's own crystal and face, and the interface energy includes the heat of that reaction, as far as this thin cell and short search let it go", "the search could add or remove atoms at the chemical potentials given, as if from a reservoir, and the interface energy includes what that gained; had the two crystals been their only source, with pure elements left over, the same cells would give −2.20 J/m², or less if those elements reacted in turn", "the valence edge is the highest level on the k-mesh, without spin–orbit coupling, so the gap and the hole barrier may be a little over this method's converged values"]}, "run_times": ["structure search with the learned potential PET-MAD (216 atoms): 1,238 s on 16 vCPUs (AMD EPYC).", "r²SCAN relaxation (216 atoms): 495 s on 16 vCPUs (Intel Xeon).", "r²SCAN single point (216 atoms): 979 s on 60 vCPUs (Intel Xeon)."]}